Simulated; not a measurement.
{"formula": "CuAlSeS", "space_group": "I2_12_12_1", "property": "point defect", "of": {"defect": "S on Se's site"}, "method": {"name": "HSE06 supercell at one k-point, with the atoms held where r²SCAN left them after a search in PBEsol, and corrected for its size", "program": "VASP 6.6.1, with our DFT code for the band gap and the permittivities, and pydefect 0.10.1 for the correction"}, "notes": ["Charges from +2 to −2 were calculated, in a supercell of 48 atoms whose images lie 10.2 Å apart. There, at one mean-value k-point, away from Γ, VASP relaxed 17 defect structures with PBEsol, and then, with r²SCAN, the best at each charge that the defect held. A relaxation stops, often at its first step in the second functional, once it is predicted to gain under 4 meV more in the first or 8 meV in the second, and that gain is counted. One that runs out of steps may have up to 50 meV left. The size correction (after Kumagai and Oba) uses a static permittivity of 8.3 to 8.6 by axis.", "An electron that might trap itself beside it wasn't sought. Only the nearest neighbours are listed, so longer bonds may be left out.", "The remaining notes are on the crystal's structure and ground state.", "r²SCAN puts Cu's and Ag's filled d levels too high, so such a compound's gap is typically 0.6 to 1.1 eV too narrow, and can close."], "caution": "Some of these results are doubtful; see the notes after them.", "structure": {"cell": {"a": 5.447, "b": 5.436, "c": 10.765}, "sites": [["Cu", "4c", 0, 0.25, 0.1395], ["Al", "4c", 0, 0.25, 0.6297], ["Se", "4b", 0.25, 0.4978, 0], ["S", "4a", 0.2614, 0, 0.25]], "relaxed_in": "r²SCAN", "starting_structure": "a calculated one from the Materials Project"}, "values": {"host_band_gap_eV": 2.62, "stable_charges": [0], "transition_levels": []}, "ground_state": {"method": "r²SCAN", "program": "our DFT code", "energy_above_hull_meV_per_atom": 9, "magnetic_order": "none"}, "notes_on_the_results": {"notes": ["VASP then ran HSE06 on three of the defect's structures and on the perfect cell, with the atoms held. Those are the states that were stable in r²SCAN or might become so, and the hybrid hasn't tested any other charge. The valence-band top is the perfect cell's highest level, moved by r²SCAN's step from its k-point to the true top, and the gap of 2.6 eV is HSE06's by our DFT code.", "The defect is neutral at every Fermi level, with no level found in the gap. No positive state was found to be stable in the gap. No negative state was found to be stable in the gap (though the crossing (0/−2) lies only 0.17 eV inside the conduction band).", "Counting from the valence-band top, the study from r²SCAN's energies, in the same gap, has no level in the gap.", "At a charge of 0, it has 2 Al at 2.28 Å and 2 Cu at 2.31 Å, where Se had 2 Al at 2.38 Å and 2 Cu at 2.43 Å.", "At a charge of −2 at least one starting structure didn't settle, or rearranged the whole cell, and is left out.", "HSE06 often makes so wide a gap too narrow, by a few tenths of an eV or, in the widest, by over 2 eV, so levels may lie further from one edge or both than is given, and one just inside the true gap may be missed."], "on_the_method": {"known_error": "This sort of defect wasn't checked systematically, but donors' levels deeper than 0.1 eV were 0.3 eV from measured ones on average, and anion vacancies' 0.5 eV."}}, "run_times": {"this_property": ["Our DFT code, r²SCAN single point (8 atoms, 72 k-points): 6 s on 4 vCPUs (AMD EPYC 9R45).", "Our DFT code, HSE06 single point with band energies (8 atoms, 75 k-points, bands at 3 k-points): 55 s on 16 vCPUs (AMD EPYC).", "Our DFT code, r²SCAN single point with band energies (8 atoms, 128 k-points, bands at 4 k-points): 11 s on 4 vCPUs (AMD EPYC).", "Our DFT code, r²SCAN DFPT Γ-point phonons, permittivity and Born charges with their ground state (8 atoms, 96 k-points, further k-points of its own for the field's response): 32 s on 16 vCPUs (AMD EPYC).", "pydefect, finite-size charge corrections, 17 runs: 2 s each on 4 vCPUs, summing to 34 s.", "Its runs, timed or not, include those on the perfect crystal, and the semilocal search for the defect's structures."]}}